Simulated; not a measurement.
{"formula": "NbFeB3", "space_group": "Cmcm", "property": "magnetic ground state among collinear orders", "method": {"name": "r²SCAN", "program": "dft", "known_error": "On metals of V to Ni other than oxides and halides in our tests, it told rightly whether a magnet has a net moment or is an antiferromagnet in 82 of 96, made strong magnets' net moments 14% too large on average, and gave moments to 13 of 22 that have no magnetic order. Its competing phases and elements may have used any of our builds. Put on one zero, their energies agreed within 0.13 meV per atom in nine of ten, but about one magnetic run in fifty ended in another state."}, "notes": ["The moments are spins alone, and a site's is that within a sphere whose radius is about 0.4 of its atom's shortest bond.", "r²SCAN puts the magnetic metals Cr, Fe and Co too low in energy beside many of their compounds, so one that has been made can seem unstable, most of all where that element is among its competing phases.", "Plain r²SCAN's moments in the antiferromagnetic metals that we tested were about right where the measured ones are large, but 1 to 2 μB too high where those are about 2 μB or less. Plain r²SCAN also gives moments, small or large, to many metals that have no magnetic order."], "caution": "Some of these results are doubtful; see the notes after them.", "values": {"magnetic_order": "antiferromagnetic", "kind_of_order_is_decided_in_this_method": true, "net_moment_μB_per_formula_unit": 0.0, "site_moments_μB": {"Fe": [1.82, -1.82]}, "list_of_orders": [{"order": "spins opposed in 3/4 of the Fe–Fe pairs at 2.72 Å and none at 7.54 Å", "energy_meV_per_magnetic_atom": -52}, {"order": "spins opposed in all of the Fe–Fe pairs at 2.72 Å and none at 7.54 Å", "energy_meV_per_magnetic_atom": -49}, {"order": "the ground state's order (spins opposed in half of the Fe–Fe pairs at 2.72 Å and none at 7.54 Å)", "energy_meV_per_magnetic_atom": -48}, {"order": "spins opposed in half of the Fe–Fe pairs at 2.72 Å and all at 7.54 Å", "energy_meV_per_magnetic_atom": -42}, {"order": "parallel spins (1.4 μB on Fe)", "energy_meV_per_magnetic_atom": 0}]}, "structure": {"cell": {"a": 3.232, "b": 18.007, "c": 3.032}, "sites": [["Nb", "4c", 0, 0.0756, 0.25], ["Fe", "4c", 0, 0.7959, 0.25], ["B", "4c", 0, 0.3721, 0.25], ["B", "4c", 0, 0.4745, 0.25], ["B", "4c", 0, 0.6806, 0.25]], "relaxed_in": "r²SCAN", "starting_structure": "a calculated one, made by putting other elements into a structure from the Materials Project or the Crystallography Open Database and relaxing it with the learned potential PET-OMat"}, "ground_state": {"method": "r²SCAN", "program": "dft", "energy_above_hull_meV_per_atom": 24}, "notes_on_the_results": {"notes": ["By their coarse meshes of k-points, the list's energies can be several meV off.", "Spins are opposed in half of the Fe–Fe pairs at 2.76 Å and in none at 3.03 Å. The spins form (110) layers 1.3 to 1.9 Å apart, two up and two down.", "This is the lowest state found from 15 collinear starts. The list's distances and energies, per Fe, are from rougher runs with fewer k-points, on the structure relaxed from parallel spins. With the two compared states relaxed and with the full k-points, this state lies 53 meV per Fe below parallel spins. The order that is lowest in the list has no final run to set against this one, so the pattern of the opposed spins is in doubt. The list leaves out further states, from −27 up.", "By our own fit to the orders' energies, the Fe–Fe pairs at 2.72 Å favour opposed spins, yet this order has half of them parallel. So a non-collinear order, which this search leaves out, is likely to be lower.", "In its magnetic order, a distortion shifts atoms by up to 0.02 Å, which is averaged out in the structure that is given."]}}